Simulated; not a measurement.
{"formula": "K2SnAs2", "space_group": "Ibam", "property": "effective masses", "method": {"name": "r²SCAN+rVV10 without spin–orbit coupling or phonons, as the bare bands' conductivity masses, averaged over each edge's carriers at 300 K", "program": "The DFT code and BoltzTraP2 26.3.1", "known_error": "In our tests against HSE06 with spin–orbit coupling, r²SCAN's mean masses were 8% off for the electrons of 12 semiconductors and 13% off for the holes of nine, which were mostly too light."}, "notes": ["A carrier's mass is the harmonic mean over directions.", "The distance to the next band is the least at one k-point, among the states within 0.1 eV of the edge.", "Coordinates of k are in the reciprocal axes of the conventional cell.", "The remaining notes are on the crystal's structure and ground state.", "The gap in r²SCAN+rVV10 is typically 20 to 30% too narrow, by our tests."], "caution": "Some of these results are doubtful; see the notes after them.", "values": {"electron_mass_mₑ": 1.1, "electron_masses_by_direction_mₑ": {"along b": 1.0, "along a": 1.0, "along c": 1.3}, "electron_density_of_states_mass_mₑ": 1.8, "effective_density_of_conduction_states_at_300_K_per_cm3": 6.2e+19, "conduction_bottom_at": "near k = (0, 1, 0.25)", "distance_to_the_next_conduction_band_eV": 0.38, "hole_mass_mₑ": 1.7, "hole_masses_by_direction_mₑ": {"along c": 0.81, "along b": 2.4, "along a": 12}, "hole_density_of_states_mass_mₑ": 2.7, "effective_density_of_valence_states_at_300_K_per_cm3": 1.1e+20, "valence_top_at": "zone-boundary point k = (0, 1, 0)", "distance_to_the_next_valence_band_eV": 0.26}, "structure": {"cell": {"a": 7.185, "b": 13.425, "c": 6.869}, "sites": [["K", "8j", 0.1592, 0.3562, 0], ["Sn", "4a", 0, 0, 0.25], ["As", "8j", 0.1901, 0.1079, 0]], "relaxed_in": "r²SCAN+rVV10", "starting_structure": "a calculated one, made by putting other elements into a structure from the Materials Project or the Crystallography Open Database and relaxing it with the learned potential PET-OMat"}, "ground_state": {"method": "r²SCAN+rVV10", "program": "dft", "energy_above_hull_meV_per_atom": 14, "magnetic_order": "none"}, "notes_on_the_results": {"notes": ["HSE06 puts the conduction bottom at Γ, so the electrons' masses may differ from these."]}, "run_times": {"this_property": ["r²SCAN+rVV10 single point with band energies, 2 runs (10 atoms, 32 k-points): 9 s (bands at 2 k-points) and 19 s (bands at 32 k-points) on 4 vCPUs (Intel Xeon).", "r²SCAN+rVV10 single point with band energies, 5 runs (10 atoms, 32 k-points): from 5 s (bands at 94 k-points) to 28 s (bands at 320 k-points) on 16 vCPUs, summing to 66 s.", "BoltzTraP2, band interpolation and Boltzmann transport (10 atoms, 5 bands, 546 irreducible k-points): 15 s on 4 vCPUs (AMD EPYC).", "Together these used 20 vCPU-minutes."]}}